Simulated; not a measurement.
{"formula": "Y2TaRu5Si2", "space_group": "P4/mbm", "property": "optical response and colour of a metal", "method": {"name": "r²SCAN", "program": "dft", "known_error": "In our tests on 21 metals, its reflectance near 633 nm missed the measured one by 4 percentage points in the median, but by 19 to 28 in copper, TiN and AuAl₂, and in an earlier test by 38 in VN."}, "notes": ["The spectrum is that of independent particles, without local fields or spin–orbit coupling. The free electrons' damping isn't calculated, but taken as 0.1 eV. The transitions between bands are smeared by 0.1 eV, and their lifetimes, which would smooth peaks and dips, are left out.", "A reflectance is a flat surface's at normal incidence, and the colour is that of its mirror reflection in daylight. They and ε are means over polarisations. The film is free-standing and has that mean ε, and the sunlight is AM1.5G. The sphere is far smaller than the wavelength, and a value for a range is a mean over photon energy.", "The lowest plasmon is taken as the first energy at which ε₁ rises through zero with an ε₂ under 2, or under 5 if that zero is sharp. The strongest peak of energy loss can lie far higher. Over 8 eV ε₁ often grazes zero, so the plasmon can be many eV wide, and another zero could have counted. Its energy hasn't been tested against measurement."], "structure": {"cell": {"a": 10.025, "c": 3.21}, "sites": [["Y", "4g", 0.1737, 0.6737, 0], ["Ta", "2a", 0, 0, 0], ["Ru", "2c", 0, 0.5, 0.5], ["Ru", "8j", 0.0677, 0.2084, 0.5], ["Si", "4g", 0.3744, 0.8744, 0]], "relaxed_in": "r²SCAN", "starting_structure": "a calculated one from the Alexandria database"}, "values": {"unscreened_plasma_energy_of_free_electrons_eV": 2.55, "least_unscreened_plasma_energy_over_polarisations_eV": 2.36, "polarisation_of_plasmon_and_onset": "along c", "lowest_plasmon_eV": 19.78, "interband_onset_eV": null, "reflectance_percent": {"450 nm": 49, "550 nm": 50, "633 nm": 47, "650 nm": 46}, "permittivity_at_633_nm": {"ε1": 17, "ε2": 17}, "interband_ε2": {"0.5 eV": 26, "0.75 eV": 14, "1 eV": 14, "1.25 eV": 21, "1.5 eV": 19, "2 eV": 17, "3 eV": 21, "5 eV": 14}, "colour_CIELAB": {"L*": 76, "a*": -3, "b*": 0, "C*": 3}, "sunlight_absorbed_by_an_opaque_piece_percent": 51, "daylight_through_a_10_nm_film_percent": 20, "width_of_hyperbolic_range_eV": 0.0, "absorption_of_a_small_sphere_in_water_um2_per_um3": {"400 to 700 nm": 8.3, "700 to 1350 nm": 3.7}, "mean_interband_ε2_from_800_to_2500_nm": 18}, "ground_state": {"method": "r²SCAN", "program": "dft", "energy_above_hull_meV_per_atom": 0, "magnetic_order": "none"}, "notes_on_the_results": {"notes": ["The free electrons' plasma energy is 2.55 eV (2.4 across c and 2.9 along c). The plasmon is given for light polarised along c, where the crystal conducts best. That polarisation's ε₁ first rises through zero at 0.56 eV, but with an ε₂ of 11 that is too damped to count as a plasmon. The lowest zero that is sharp, or has little loss, is the plasmon at 19.78 eV.", "Up to 8 eV, the mean ε₂ of the transitions between bands has local peaks of 22 at 1.3 eV and 24 at 2.4 eV. For light polarised along c, the ε₂ of the transitions between bands is already over 1 at 0.3 eV, the lowest energy that is looked at, so no onset is given. A clear window, in which it stays under 1 just above the plasmon, is looked for only where the plasmon lies under 5 eV.", "The absorption of a small sphere of it in water has no strong, clear peak between 0.5 and 5 eV, but rises to 39 μm² per μm³ by 5 eV. The sphere's plasmon needs ε₁ near −3.5 and a small ε₂.", "From 3.53 eV to 3.74 eV, ε₁ is negative for one polarisation and positive for another, and that is the widest of several such stretches. But to count as hyperbolic it has to be larger in size than ε₂ in both, and no such range is 0.05 eV wide. Within that stretch it comes nearest at 3.64 eV, where ε is −0.77 + 16i across c and 2.3 + 19i along c."]}, "run_times": {"this_property": ["r²SCAN single point with independent-particle optics (20 atoms, 180 k-points, 90-point k-mesh for the optics, 301 bands, k·p interpolation between the k-points): 5.4 min on 4 vCPUs (Intel Xeon)."]}}